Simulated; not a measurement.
{"formula": "MgFe(CO3)2", "space_group": "P-1", "property": "dielectric response", "method": {"name": "r²SCAN+U (U = 2.5 eV on Fe) finite displacements for the vibrations and the Born charges, by forces and Berry phases, and HSE06 perturbation theory for the electronic permittivity, at 0 K, in its magnetic order", "program": "dft", "known_error": "In our tests of this method on magnetic insulators in which HSE06 gave a value, most of them with a U, the electronic permittivity was typically 5% from the measured one (12 crystals, whose mean errors reached 10%), and the static one typically 7% (15, many measured at room temperature, whose mean errors reached 21%)."}, "notes": ["Perturbation theory here doesn't take r²SCAN with spin, so the electronic permittivity is HSE06's, on the same structure.", "The indices and the reflectance, at normal incidence, hold well below the gap and above the vibrations, and the polarisability is by Clausius and Mossotti's relation. A single permittivity is a mean over directions, and the single index and the reflectance follow from the mean electronic permittivity. The principal indices are listed lowest first, and the birefringence is their spread.", "Tensors have x along a and y in the plane of a and b, and a Born tensor is that of the atom at its site's listed position, with a row for each direction of the field. An element's sites are numbered in the structure's order.", "The listed frequencies are harmonic, at Γ and transverse, with each degenerate set given once. Stability away from Γ wasn't calculated.", "The remaining notes are on the crystal's structure and ground state.", "The crystal's structure is within 0.1 Å of space group R-3.", "In our tests on oxides, the gap in r²SCAN with a U missed measured ones by 0.5 eV on average, and was about as often too wide as too narrow.", "r²SCAN+U can choose the wrong magnetic order, or give one to a crystal that really has none.", "With a U, an order of the d orbitals can distort a crystal far more than it really does."], "caution": "The crystal's structure or ground state is in some doubt; see the notes after the results.", "values": {"static_permittivity": 7.04, "electronic_permittivity": 2.9, "ionic_permittivity": 4.14, "refractive_index": 1.7, "principal_refractive_indices": [1.563, 1.764, 1.773], "birefringence": 0.21, "reflectance_below_the_gap": 0.068, "electronic_polarisability_Å3_per_formula_unit": 8.82, "static_permittivity_tensor": [[7.78, 0, -0.16], [0, 7.52, -0.05], [-0.16, -0.05, 5.83]], "electronic_permittivity_tensor": [[3.14, 0, -0.01], [0, 3.11, 0.01], [-0.01, 0.01, 2.44]], "born_charges_e": [{"site": "Mg", "mean": 2.28, "tensor": [[2.31, 0.23, -0.01], [-0.24, 2.31, 0], [0, 0, 2.23]]}, {"site": "Fe", "mean": 2.37, "tensor": [[2.54, -0.26, -0.08], [0.31, 2.41, -0.05], [-0.06, -0.04, 2.17]]}, {"site": "C", "mean": 2.31, "tensor": [[3.27, 0.24, -0.02], [-0.24, 3.22, 0.01], [-0.01, -0.01, 0.46]]}, {"site": "O1", "mean": -1.55, "tensor": [[-2.56, 0, -0.08], [0.15, -1.21, 0.22], [0, 0.17, -0.87]]}, {"site": "O2", "mean": -1.56, "tensor": [[-1.66, -0.68, 0.26], [-0.53, -2.14, -0.01], [0.17, -0.06, -0.89]]}, {"site": "O3", "mean": -1.53, "tensor": [[-1.47, 0.45, -0.13], [0.58, -2.23, -0.19], [-0.13, -0.08, -0.9]]}], "infrared_active_frequencies_cm-1": [192, 199, 205, 250, 260, 315, 352, 360, 378, 737, 740, 856, 1100, 1416, 1431], "permittivity_that_each_adds": [0.58, 0.47, 0.55, 0.18, 0.19, 0.01, 0.62, 0.64, 0.34, 0.01, 0.01, 0.04, 0.0, 0.25, 0.25], "other_optical_frequencies_cm-1": [184, 212, 295, 296, 324, 384, 715, 729, 863, 1099, 1397, 1445], "highest_polar_longitudinal_frequency_cm-1": 1598}, "structure": {"cell": {"a": 4.648, "b": 4.678, "c": 5.712, "alpha": 90.54, "beta": 113.68, "gamma": 119.73}, "sites": [["Mg", "1a", 0, 0, 0], ["Fe", "1g", 0, 0.5, 0.5], ["C", "2i", 0.496, 0.7484, 0.2454], ["O", "2i", 0.2249, 0.2449, 0.7552], ["O", "2i", 0.2246, 0.4709, 0.2464], ["O", "2i", 0.4863, 0.0179, 0.2447]], "relaxed_in": "r²SCAN+U (U = 2.5 eV on Fe)", "starting_structure": "a calculated one from the Materials Project"}, "ground_state": {"method": "r²SCAN+U", "program": "dft", "energy_above_hull_meV_per_atom": 0, "magnetic_order": "antiferromagnetic", "kind_of_order_is_decided_in_this_method": false}, "notes_on_the_results": {"notes": ["Of the 4.14 that the ions add to the mean permittivity, 0.64 comes from the vibration at 360 cm⁻¹ (kinetic energy 56% Mg and 37% O), 0.62 from that at 352 cm⁻¹ (59% Mg and 35% O) and 0.58 from that at 192 cm⁻¹ (56% O and 37% Fe). The polar vibrations' mean frequency, weighted by what each adds and taken over inverse squares, is 265 cm⁻¹.", "The lowest optical vibration's kinetic energy is 83% O and 17% C, and the highest one's 75% C and 25% O.", "The structure's symmetry forbids piezoelectricity.", "For comparison, the crystal was relaxed again and calculated wholly in PBEsol, with a U of 3.5 eV on Fe. Its volume there is 0.2% smaller. Its gap on the k-mesh is then 3.14 eV. That gives a mean electronic permittivity of 3.19 and a static one of 7.62, with the lowest vibration at 185 cm⁻¹. That relaxation, and any run in PBEsol with phonons or Berry phases, count in this record's times, but not in its values.", "The remaining notes are on the crystal's structure and ground state.", "The crystal's relaxation began in space group R-3 with 10 atoms in the primitive cell, and didn't keep that symmetry.", "The magnetic order is undecided, since the lowest states are too close to rank with confidence.", "The gap depends on the order: in r²SCAN+U and on the same k-points, another state, with a net moment of 4.0 μB per formula unit, has a gap that is 0.20 eV narrower."]}, "run_times": {"this_property": ["r²SCAN+U finite-difference Γ-point phonons with their ground state (20 atoms, 60 k-points, spin-polarised): 6.8 min on 16 vCPUs (AMD EPYC).", "r²SCAN+U single point with Berry-phase polarisation, 31 runs (20 atoms, 60 k-points, spin-polarised): 10 to 31 s each on 16 vCPUs (AMD EPYC), summing to 12 min.", "HSE06 single point, with its SCF unconverged (20 atoms, 18 k-points, spin-polarised): 39 s on 16 vCPUs (AMD EPYC).", "HSE06 single point (20 atoms, 18 k-points, spin-polarised): 6.4 min on 16 vCPUs (AMD EPYC).", "HSE06 DFPT permittivity and Born charges with their ground state (20 atoms, 18 k-points, further k-points of its own for the field's response, spin-polarised): 3.3 min on 16 vCPUs (AMD EPYC).", "PBEsol+U single point, 4 runs (20 atoms, spin-polarised): from 9 s (30 k-points, light settings) to 23 s (60 k-points) on 4 vCPUs (AMD EPYC), summing to 61 s.", "PBEsol+U single point (20 atoms, 216 k-points, spin-polarised): 20 s on 16 vCPUs (AMD EPYC).", "PBEsol+U search for the lowest filling of the orbitals, 2 runs (20 atoms, 18 k-points, spin-polarised, light settings): 7 to 35 s each on 4 vCPUs (AMD EPYC).", "PBEsol+U relaxation (20 atoms, 60 k-points, spin-polarised, 6 steps): 15 s on 16 vCPUs (AMD EPYC).", "PBEsol+U single point with band energies, 3 runs (20 atoms, 216 k-points, spin-polarised): from 18 s (bands at 39 k-points) to 27 s (bands at 197 k-points) on 16 vCPUs (AMD EPYC), summing to 63 s.", "PBEsol+U DFPT Γ-point phonons, permittivity and Born charges with their ground state (20 atoms, 60 k-points, spin-polarised): 25 min on 16 vCPUs (AMD EPYC).", "Together these used 15 vCPU-hours."]}}